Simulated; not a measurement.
{"material": "amorphous Si₅₃Mg₄₇ oxynitride with 43% N", "nominal_atomic_percent": {"Mg": 20.8, "N": 23.97, "O": 31.77, "Si": 23.46}, "how_its_cells_were_made": "The learned potential PET-MAD-S 1.6 cooled 6 melts of about 100 atoms (starting temperature 3500 to 4100 K) at 77 to 91 K/ps, with its pressure corrected to DFT's, to 45% of their starting temperature, and then to 300 K in a few ps. VASP, in r²SCAN+rVV10 without spin, then relaxed each glass's atoms and volume at 0 K. Springs kept the hot anions from pairing. So fast a quench leaves more disorder than a real glass has, and the composition may really crystallise or unmix.", "cell": "Number 5 of 6. One cell's values scatter about the glass's.", "atoms_in_the_cell": {"Mg": 21, "N": 24, "O": 31, "Si": 23}, "structure": {"method": "A learned potential's quench, last relaxed in r²SCAN+rVV10 by our DFT code.", "cubic_cell_side_angstrom": 10.543, "positions_angstrom": {"Mg": [[0.29, 6.91, 9.03], [2.42, 9.06, 7.57], [5.5, 8.67, 8.84], [5.05, 4.81, 4.27], [1.71, 3.26, 0.38], [3.81, 7.92, 2.81], [9.81, 4.96, 1.51], [8.12, 0.98, 6.67], [3.62, 6.07, 8.46], [4.73, 0.83, 6.66], [9.55, 5.33, 6.06], [0.79, 9.84, 9.89], [4.99, 10.19, 0.99], [7.1, 3.65, 7.33], [5.17, 2.94, 1.5], [8.52, 5.91, 8.8], [8.07, 8.37, 5.8], [7.75, 2.96, 3.29], [9.87, 0.64, 3.54], [2.4, 2.63, 4.84], [9.81, 1.96, 9.97]], "N": [[4.07, 9.01, 4.51], [9.78, 2.84, 3.77], [0.96, 4.82, 2.6], [7.47, 8.97, 3.91], [2.22, 8.27, 1.54], [8.8, 7.93, 9.33], [10.18, 0.88, 5.57], [5.7, 6.54, 8.6], [0.51, 3.61, 6.1], [0.97, 2.98, 8.96], [3.07, 4.53, 4.85], [3.44, 1.77, 8.19], [1.6, 6.54, 4.81], [9.02, 9.74, 7.26], [7.79, 7.15, 1.52], [1.89, 1.06, 0.05], [3.62, 5.93, 2.69], [1.79, 8.11, 9.23], [3.6, 7.02, 6.6], [5.67, 5.28, 0.78], [6.92, 10.09, 9.15], [5.54, 1.74, 10.37], [1.17, 0.2, 7.99], [1.81, 2.18, 2.81]], "O": [[5.95, 2.02, 7.89], [7.32, 4.47, 9.23], [0.66, 10.46, 2.15], [5.88, 3.46, 3.19], [3.33, 6.33, 10.47], [5.53, 0.4, 3.16], [5.72, 4.87, 6.25], [8.18, 1.97, 8.86], [8.41, 2.94, 6.08], [10.36, 3.04, 1.11], [6.38, 6.37, 3.31], [9.61, 7.17, 5.46], [3.34, 0.11, 2.34], [4.72, 4.14, 9.03], [3.65, 1.12, 4.99], [7.85, 5.94, 6.96], [4.15, 8.92, 10.24], [8.04, 4.49, 2.03], [5.52, 8.54, 1.98], [2.2, 5.1, 7.46], [7.97, 0.99, 3.26], [6.58, 0.43, 5.57], [9.78, 6.07, 0.01], [10.11, 8.47, 1.08], [10.28, 5.32, 7.98], [0.91, 8.94, 6.13], [6.11, 7.7, 6.16], [4.4, 9.43, 7.2], [3.48, 3.84, 0.88], [0.27, 8.54, 3.61], [9.53, 10.5, 9.9]], "Si": [[2.22, 5.41, 3.56], [6.23, 6.23, 6.97], [1.91, 1.5, 8.84], [6.95, 5.65, 1.9], [0.49, 7.77, 5.01], [4.51, 8.31, 5.97], [6.83, 7.97, 2.75], [6.8, 1.22, 9.26], [2.66, 5.77, 5.95], [8.56, 9.58, 8.92], [9.92, 2.57, 5.43], [0.84, 4.09, 7.68], [1.97, 0.89, 1.75], [5.93, 5.16, 9.61], [4.68, 2.47, 9.0], [3.94, 5.37, 1.16], [2.83, 7.99, 10.54], [0.77, 8.79, 2.1], [6.92, 0.03, 4.01], [4.08, 0.03, 3.87], [9.01, 7.5, 0.4], [0.04, 10.31, 6.78], [0.47, 3.19, 2.7]]}}, "density": {"method": "The volume that VASP's r²SCAN+rVV10 gave after the learned potential's quench.", "known_error": "It was 4% from the measured density (root mean square) in 45 oxide glasses and dense films.", "g_per_cm3": 2.82}, "thermal_conductivity": {"method": "Calculated by the harmonic theory of Allen and Feldman, in r²SCAN+rVV10 without spin, by our plane-wave PAW DFT code. That relaxed the cell's atoms again at its volume, to 0.003 eV/Å, and found its force constants by perturbation theory, at 500 eV and Γ. They were interpolated to 4×4×4 wavevectors, with the long-ranged forces of the Born charges. A mode's diffusivity sums its couplings to the others by the heat flux, and we gave that sum's delta function a Gaussian's standard deviation of 1.5 meV, which is four spacings of the lower half of the modes. The modes have Bose–Einstein statistics, and the structure is frozen at every temperature. Anharmonicity, the long free paths of sound waves, any electrons' heat and a film's interfaces are left out.", "known_error": "It usually reads low, and it failed its check on films. For about 55 bulk oxide glasses at room temperature, it gave a median 0.8 of the measured value, and 0.65 to 1.1 for eight in ten. About a quarter of those were measured as diffusivities, which we multiplied by our own heat capacities. For 19 oxide and nitride films the median was 0.8 too, but that range was 0.5 to 1.6, and it predicted the changes between one laboratory's films no better than assuming none. In–Zn and In–Ga–Zn oxides read 0.45 to 0.75, and no oxide of Hf or Zr could be checked. Other temperatures are nearly unchecked, and the cold values can be much lower still, as Si₃N₄'s was at 100 K.", "at_300_k_w_per_m_k": 1.22, "along_x_y_and_z_at_300_k_w_per_m_k": [1.21, 1.25, 1.2], "by_temperature_w_per_m_k": {"100 K": 0.53, "150 K": 0.801, "200 K": 0.992, "250 K": 1.13, "300 K": 1.22, "400 K": 1.34, "500 K": 1.41, "600 K": 1.46}}, "dielectric_response": {"method": "Perturbation theory in r²SCAN+rVV10 by our DFT code, on a shifted 2×2×2 mesh, with the ions' part from the harmonic modes at Γ. One soft mode can dominate that part in a cell.", "known_error": "These weren't themselves checked against measurements. In 356 oxide cells both constants were a median 2% above those of a method in VASP, whose static constant erred by about 25% against measured oxides. That one was 1.6 to 1.8 times too high for five of nine films with much La or Zr, and only 0.4 to 0.6 of the four highest measured constants, those of Nb₂O₅, SrTa₂O₆, LaLuO₃ and a bismuth borate.", "electronic_dielectric_constant": 3.16, "static_dielectric_constant": 9.75, "mean_born_charges_e": {"Mg": 2.04, "N": -2.23, "O": -1.9, "Si": 3.02}}, "run_times": ["r²SCAN+rVV10 relaxation, perturbation theory with a field and Allen–Feldman sums in our DFT code (99 atoms): 419 s on 16 vCPUs (AMD EPYC)."]}